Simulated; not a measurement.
{"formula": "PrPO4", "space_group": "P2_1/c", "property": "phonon spectrum", "method": {"name": "harmonic phonons by finite displacements in r²SCAN", "program": "Our DFT code for the forces and phonopy 4.13 for the interpolation, with our own scripts for the force constants and sums", "known_error": "In our tests of r²SCAN on insulators without moments, the highest optical frequency at Γ, without any longitudinal shift, was typically 1.3% from the measured one (91 crystals) and the entropy at 298 K 1.2% (62), with nine in ten within about 6 and 4%, but one soft polar mode was 30% too low."}, "notes": ["The force constants are from frozen waves at 8 distinct wavevectors, on a superlattice that is at least 12 Å across.", "The LO–TO splitting is from Born charges and ε∞ found by perturbation theory in our DFT code with r²SCAN.", "The optical frequencies at Γ are without the shift of the longitudinal modes.", "The sums over the modes are given whether or not the crystal survives to each temperature, and leave out anharmonicity and thermal expansion.", "The sums also lack the part of the 4f electrons that are held in the core.", "An instability between the calculated wavevectors could be missed, as could a weak one to a uniform strain.", "The Debye temperature is that of a Debye spectrum with the same mean frequency, and can lie far from the usual one, which rests on the sound waves.", "The dispersion's lines are in the reciprocal axes of the conventional cell, and run from Γ up to the wave that doubles the primitive cell. A point with * is interpolated, which is least sure for the lowest branches, and can make a real mode imaginary. At ζ = 0 the longitudinal modes have their shift for that direction.", "Wavevectors q are in the reciprocal axes of the conventional cell.", "Our tests of these vibrations against measurement had no crystal with a partly filled 4f shell in the core.", "The remaining notes are on the crystal's structure and ground state.", "Pr is calculated as trivalent, with its 4f electrons held in the core, so their moment and levels are left out. Its PAW file is pslibrary's, regenerated with an added f projector that was set by agreement with VASP.", "Pr's filled 4f level can really lie above the anions' bands, and narrow the gap greatly.", "The gap in r²SCAN is usually too narrow, unless a real 4f level lies inside it."], "caution": "The crystal's structure or ground state is in some doubt; see the notes after the results.", "values": {"has_imaginary_modes": false, "highest_frequency_cm-1": 1172, "optical_frequencies_at_gamma_cm-1": [88, 91, 93, 104, 121, 125, 130, 133, 145, 152, 158, 159, 164, 175, 182, 185, 195, 197, 206, 208, 218, 225, 226, 234, 243, 250, 257, 260, 266, 282, 288, 290, 298, 388, 393, 400, 411, 469, 488, 497, 512, 527, 531, 551, 554, 559, 566, 568, 584, 610, 619, 620, 628, 951, 954, 962, 969, 990, 994, 995, 1023, 1026, 1029, 1036, 1061, 1071, 1078, 1082, 1095], "highest_longitudinal_frequency_at_gamma_cm-1": 1172, "frequencies_at_zone_boundary_cm-1": {"q = (0, 0, 1/2)": [59, 59, 76, 76, 101, 101, 113, 113, 127, 127, 137, 137, 162, 162, 170, 170, 186, 186, 196, 196, 205, 205, 218, 218, 229, 229, 235, 235, 247, 247, 270, 270, 284, 284, 299, 299, 383, 383, 413, 413, 479, 479, 503, 503, 530, 530, 550, 550, 572, 572, 581, 581, 614, 614, 625, 625, 955, 955, 962, 962, 989, 989, 1007, 1007, 1038, 1038, 1063, 1063, 1072, 1072, 1121, 1121], "q = (0, 1/2, 0)": [62, 62, 76, 76, 99, 99, 122, 122, 126, 126, 134, 134, 143, 143, 168, 168, 179, 179, 188, 188, 203, 203, 226, 226, 236, 236, 242, 242, 258, 258, 268, 268, 282, 282, 299, 299, 388, 388, 408, 408, 483, 483, 501, 501, 544, 544, 550, 550, 561, 561, 576, 576, 615, 615, 625, 625, 958, 958, 961, 961, 995, 995, 1031, 1031, 1047, 1047, 1049, 1049, 1073, 1073, 1100, 1100], "q = (0, 1/2, 1/2)": [66, 66, 98, 98, 100, 100, 117, 117, 130, 130, 138, 138, 156, 156, 164, 164, 189, 189, 201, 201, 218, 218, 219, 219, 227, 227, 242, 242, 244, 244, 267, 267, 275, 275, 296, 296, 395, 395, 401, 401, 486, 486, 497, 497, 539, 539, 543, 543, 573, 573, 576, 576, 618, 618, 622, 622, 955, 955, 961, 961, 997, 997, 1002, 1002, 1045, 1045, 1061, 1061, 1092, 1092, 1099, 1099], "q = (1/2, 0, 0)": [74, 84, 86, 100, 103, 114, 114, 129, 134, 135, 142, 158, 159, 162, 176, 180, 182, 187, 195, 205, 210, 221, 222, 222, 224, 226, 236, 247, 249, 258, 263, 269, 289, 293, 302, 308, 384, 389, 405, 413, 464, 466, 470, 489, 529, 530, 548, 554, 561, 564, 569, 573, 633, 635, 636, 648, 956, 956, 960, 962, 990, 995, 997, 1015, 1016, 1029, 1042, 1057, 1074, 1086, 1118, 1171], "q = (1/2, 0, 1/2)": [78, 78, 81, 81, 114, 114, 124, 124, 134, 134, 139, 139, 157, 157, 165, 165, 188, 188, 196, 196, 210, 210, 228, 228, 239, 239, 246, 246, 250, 250, 266, 266, 280, 280, 313, 313, 387, 387, 404, 404, 471, 471, 480, 480, 530, 530, 554, 554, 556, 556, 574, 574, 638, 638, 644, 644, 954, 954, 965, 965, 996, 996, 1007, 1007, 1027, 1027, 1049, 1049, 1074, 1074, 1141, 1141], "q = (1/2, 1/2, 1/2)": [84, 84, 104, 104, 110, 110, 118, 118, 140, 140, 142, 142, 163, 163, 163, 163, 192, 192, 197, 197, 214, 214, 223, 223, 235, 235, 242, 242, 257, 257, 258, 258, 299, 299, 301, 301, 384, 384, 404, 404, 474, 474, 474, 474, 541, 541, 545, 545, 557, 557, 573, 573, 639, 639, 642, 642, 956, 956, 960, 960, 1000, 1000, 1012, 1012, 1033, 1033, 1045, 1045, 1075, 1075, 1132, 1132], "q = (1/2, 1/2, 0)": [94, 94, 103, 103, 116, 116, 123, 123, 136, 136, 147, 147, 166, 166, 173, 173, 176, 176, 200, 200, 210, 210, 217, 217, 233, 233, 248, 248, 263, 263, 273, 273, 283, 283, 305, 305, 392, 392, 400, 400, 461, 461, 481, 481, 537, 537, 546, 546, 562, 562, 570, 570, 631, 631, 642, 642, 954, 954, 960, 960, 992, 992, 1008, 1008, 1028, 1028, 1058, 1058, 1081, 1081, 1135, 1135]}, "dispersion_cm-1": {"(ζ, 0, 0)": {"ζ = 0": [0, 0, 0, 88, 91, 93, 104, 125, 125, 130, 133, 145, 152, 158, 163, 164, 175, 185, 194, 195, 197, 208, 218, 225, 226, 232, 234, 243, 257, 260, 266, 283, 288, 290, 297, 319, 388, 393, 400, 411, 469, 488, 497, 512, 527, 531, 554, 558, 559, 566, 569, 584, 619, 620, 628, 637, 951, 958, 962, 969, 990, 994, 1001, 1023, 1028, 1029, 1036, 1061, 1071, 1078, 1095, 1170], "ζ = 1/4*": [46, 54, 84, 87, 102, 115, 115, 121, 130, 132, 141, 144, 157, 161, 168, 179, 179, 181, 196, 198, 205, 211, 219, 223, 227, 229, 237, 241, 244, 265, 269, 273, 280, 293, 302, 310, 387, 390, 404, 411, 466, 479, 484, 499, 527, 532, 550, 556, 559, 564, 569, 579, 626, 627, 638, 639, 954, 958, 962, 965, 993, 994, 995, 1017, 1020, 1034, 1037, 1065, 1074, 1075, 1108, 1170], "ζ = 1/2": [74, 84, 86, 100, 103, 114, 114, 129, 134, 135, 142, 158, 159, 162, 176, 180, 182, 187, 195, 205, 210, 221, 222, 222, 224, 226, 236, 247, 249, 258, 263, 269, 289, 293, 302, 308, 384, 389, 405, 413, 464, 466, 470, 489, 529, 530, 548, 554, 561, 564, 569, 573, 633, 635, 636, 648, 956, 956, 960, 962, 990, 995, 997, 1015, 1016, 1029, 1042, 1057, 1074, 1086, 1118, 1171]}, "(0, ζ, 0)": {"ζ = 0": [0, 0, 0, 88, 91, 95, 104, 121, 125, 131, 133, 145, 152, 158, 159, 168, 175, 182, 185, 195, 200, 206, 218, 225, 226, 234, 238, 250, 250, 260, 266, 283, 283, 288, 298, 309, 388, 393, 401, 411, 469, 489, 497, 512, 531, 551, 551, 554, 559, 566, 568, 584, 610, 619, 620, 628, 954, 959, 962, 969, 994, 995, 1023, 1026, 1029, 1036, 1061, 1071, 1072, 1078, 1082, 1115], "ζ = 1/4*": [32, 42, 74, 86, 91, 92, 107, 119, 124, 129, 134, 142, 148, 151, 167, 168, 175, 177, 196, 196, 197, 208, 218, 226, 227, 235, 238, 245, 250, 265, 269, 279, 280, 286, 298, 303, 386, 396, 399, 412, 473, 493, 493, 509, 535, 549, 552, 553, 557, 565, 570, 582, 611, 618, 622, 627, 955, 958, 961, 967, 994, 995, 1026, 1028, 1036, 1039, 1057, 1061, 1072, 1076, 1090, 1111], "ζ = 1/2": [62, 62, 76, 76, 99, 99, 122, 122, 126, 126, 134, 134, 143, 143, 168, 168, 179, 179, 188, 188, 203, 203, 226, 226, 236, 236, 242, 242, 258, 258, 268, 268, 282, 282, 299, 299, 388, 388, 408, 408, 483, 483, 501, 501, 544, 544, 550, 550, 561, 561, 576, 576, 615, 615, 625, 625, 958, 958, 961, 961, 995, 995, 1031, 1031, 1047, 1047, 1049, 1049, 1073, 1073, 1100, 1100]}, "(0, 0, ζ)": {"ζ = 0": [0, 0, 0, 88, 91, 93, 104, 121, 125, 130, 133, 145, 152, 158, 164, 170, 175, 185, 195, 197, 201, 208, 213, 225, 226, 234, 239, 243, 257, 260, 266, 268, 283, 288, 290, 323, 388, 393, 400, 411, 469, 488, 497, 512, 527, 531, 554, 559, 566, 566, 584, 585, 610, 619, 620, 628, 951, 955, 962, 969, 990, 994, 995, 1023, 1029, 1036, 1061, 1067, 1071, 1078, 1095, 1133], "ζ = 1/4*": [34, 40, 71, 74, 93, 101, 105, 119, 120, 128, 133, 147, 158, 160, 168, 170, 175, 181, 197, 201, 201, 204, 214, 226, 231, 231, 239, 244, 247, 251, 266, 269, 279, 288, 292, 315, 383, 390, 405, 414, 472, 485, 499, 509, 528, 531, 550, 555, 566, 573, 582, 584, 610, 619, 622, 627, 953, 955, 961, 966, 989, 990, 999, 1018, 1029, 1042, 1060, 1069, 1070, 1071, 1106, 1130], "ζ = 1/2": [59, 59, 76, 76, 101, 101, 113, 113, 127, 127, 137, 137, 162, 162, 170, 170, 186, 186, 196, 196, 205, 205, 218, 218, 229, 229, 235, 235, 247, 247, 270, 270, 284, 284, 299, 299, 383, 383, 413, 413, 479, 479, 503, 503, 530, 530, 550, 550, 572, 572, 581, 581, 614, 614, 625, 625, 955, 955, 962, 962, 989, 989, 1007, 1007, 1038, 1038, 1063, 1063, 1072, 1072, 1121, 1121]}}, "density_of_states": {"bin_width_cm-1": 100, "percent_of_modes": [6, 21, 21, 5, 8, 12, 6, 0, 0, 8, 11, 3]}, "mean_frequency_cm-1": 467, "mean_frequency_by_element_cm-1": {"Pr": 140, "P": 647, "O": 505}, "debye_temperature_of_the_mean_frequency_K": 897, "widest_gap_cm-1": 302, "branch_groups": [{"branches": 36, "range_cm-1": [0, 330], "kinetic_energy_percent": {"O": 56, "Pr": 33, "P": 11}}, {"branches": 4, "range_cm-1": [381, 415], "kinetic_energy_percent": {"O": 98}}, {"branches": 4, "range_cm-1": [461, 512], "kinetic_energy_percent": {"O": 97}}, {"branches": 8, "range_cm-1": [526, 585], "kinetic_energy_percent": {"O": 78, "P": 22}}, {"branches": 4, "range_cm-1": [610, 649], "kinetic_energy_percent": {"O": 76, "P": 23}}, {"branches": 4, "range_cm-1": [951, 969], "kinetic_energy_percent": {"O": 93}}, {"branches": 12, "range_cm-1": [988, 1172], "kinetic_energy_percent": {"O": 60, "P": 40}}], "zero_point_energy_meV_per_atom": 86.9, "vibrational_free_energy_meV_per_atom": {"50 K": 87, "100 K": 85, "200 K": 77, "298 K": 62, "600 K": -16, "1000 K": -171}, "vibrational_entropy_J_per_K_mol_atoms": {"50 K": 1.1, "100 K": 4.5, "200 K": 11.6, "298 K": 17.6, "600 K": 31.2, "1000 K": 42.8}, "isochoric_heat_capacity_J_per_K_mol_atoms": {"50 K": 2.7, "100 K": 7.4, "200 K": 13.2, "298 K": 16.7, "600 K": 21.7, "1000 K": 23.6}, "isochoric_specific_heat_at_298_K_J_per_g_K": 0.426, "mean_on_site_force_constant_N_per_m": {"Pr": 203, "P": 1014, "O": 334}, "rms_displacement_along_one_axis_at_298_K_Å": {"Pr": 0.067, "P": 0.064, "O": 0.088}, "rms_displacement_along_one_axis_at_0_K_Å": {"Pr": 0.032, "P": 0.039, "O": 0.057}, "rms_displacement_by_axis_at_298_K_Å": {"Pr": {"a": 0.068, "b": 0.065, "c": 0.066}, "P": {"a": 0.061, "b": 0.064, "c": 0.063}, "O": {"a": 0.084, "b": 0.091, "c": 0.086}}}, "measured": ["The measured heat capacity is 17.6 J/(K·mol of atoms), at 25 °C, by calorimetry (quoted by Van Hoozen et al., Geochimica et Cosmochimica Acta, 2020).", "A measured heat capacity is at constant pressure, and so tends to lie above one at constant volume. It also includes any share of the spins and of the conduction electrons.", "Measured: heat capacity 106 J/(mol K) (298 K, low-temperature calorimetry).", "Measured: highest zone-centre phonon 1094 cm⁻¹ (powder, 295 K, infrared absorption)."], "structure": {"cell": {"a": 6.453, "b": 7.034, "c": 8.215, "beta": 126.29}, "sites": [["Pr", "4e", 0.1823, 0.1583, 0.282], ["P", "4e", 0.3091, 0.6627, 0.1965], ["O", "4e", 0.1179, 0.6684, 0.6191], ["O", "4e", 0.1931, 0.5062, 0.2506], ["O", "4e", 0.3335, 0.6056, 0.0275], ["O", "4e", 0.4153, 0.2129, 0.1262]], "relaxed_in": "r²SCAN", "starting_structure": "a measured one from the Crystallography Open Database"}, "ground_state": {"method": "r²SCAN", "program": "our DFT code", "energy_above_hull_meV_per_atom": 0, "magnetic_order_without_4f_moments": "none"}, "notes_on_the_results": {"notes": ["The zone's boundary is listed only where a wave doubles the cell. The softest mode there has 68% of its kinetic energy on Pr and 23% on O, and moves the atoms mostly along a.", "The remaining notes are on the crystal's structure and ground state.", "Only estimates put some other structures of this formula higher, so one may still be lower. They rest partly on a stored DFT result in VASP's r²SCAN, shifted by a fit to the scale of our DFT code's r²SCAN, and partly on a structure that a learned potential relaxed, and DFT didn't."]}, "run_times": {"this_property": ["Our DFT code, r²SCAN single point (24 atoms, 48 k-points): 20 s on 4 vCPUs (AMD EPYC).", "Our DFT code, r²SCAN single point, 162 runs: from 9 s (24 atoms, 48 k-points) to 29 s (48 atoms, 24 k-points) on 16 vCPUs (AMD EPYC), summing to 57 min.", "Our DFT code, r²SCAN DFPT permittivity and Born charges with their ground state (24 atoms, 36 k-points): 1.8 min on 16 vCPUs (AMD EPYC).", "phonopy, phonon spectrum and thermal properties from given force constants (24 atoms): 7 s on 4 vCPUs (AMD EPYC).", "phonopy, phonon density of states from given force constants (24 atoms): 4 s on 4 vCPUs (AMD EPYC).", "phonopy, phonon dispersion from given force constants (24 atoms): 2 s on 4 vCPUs (AMD EPYC).", "Together these used 16 vCPU-hours."]}}